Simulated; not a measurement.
{"formula": "LaCo3Ni2", "space_group": "P6/mmm", "property": "magnetic ground state among collinear orders", "method": {"name": "r²SCAN", "program": "dft", "known_error": "On metals of V to Ni other than oxides and halides in our tests, it told rightly whether a magnet has a net moment or is an antiferromagnet in 82 of 96, made strong magnets' net moments 14% too large on average, and gave moments to 13 of 22 that have no magnetic order. Its competing phases and elements may have used any of our builds. Put on one zero, their energies agreed within 0.13 meV per atom in nine of ten, but about one magnetic run in fifty ended in another state."}, "notes": ["The moments are spins alone, and a site's is that within a sphere whose radius is about 0.4 of its atom's shortest bond.", "Moments that are too large can reverse the polarisation's sign, as they do in iron.", "r²SCAN puts the magnetic metals Cr, Fe and Co too low in energy beside many of their compounds, so one that has been made can seem unstable, most of all where that element is among its competing phases.", "In our tests r²SCAN made most magnetic metals' net moments too large, a few by over half. A weak moment can be several times too large, and even a large one may not be real."], "caution": "Some of these results are doubtful; see the notes after them.", "values": {"magnetic_order": "ferromagnetic", "kind_of_order_is_decided_in_this_method": false, "net_moment_μB_per_formula_unit": 5.07, "magnetisation_T": 0.69, "site_moments_μB": {"La": -0.18, "Co": 1.8, "Ni": 0.34}, "spin_polarisation_at_fermi_level_percent": -65, "list_of_orders": [{"order": "parallel spins", "energy_meV_per_magnetic_atom": 0}, {"order": "spins opposed in none of the Co–Co pairs at 2.45 Å, all at 4.11 Å and none at 4.25 Å", "energy_meV_per_magnetic_atom": 2.0}, {"order": "spins opposed in 1/3 of the Co–Co pairs at 2.45 Å, none at 4.11 Å and 2/3 at 4.25 Å", "energy_meV_per_magnetic_atom": 133}, {"order": "spins opposed in 1/3 of the Co–Co pairs at 2.45 Å, all at 4.11 Å and 2/3 at 4.25 Å", "energy_meV_per_magnetic_atom": 169}]}, "structure": {"cell": {"a": 4.908, "c": 4.111}, "sites": [["La", "1a", 0, 0, 0], ["Co", "3g", 0.5, 0, 0.5], ["Ni", "2c", "1/3", "2/3", 0]], "relaxed_in": "r²SCAN", "starting_structure": "a calculated one from the Alexandria database"}, "ground_state": {"method": "r²SCAN", "program": "dft", "energy_above_hull_meV_per_atom": 101}, "notes_on_the_results": {"notes": ["By their coarse meshes of k-points, the list's energies can be several meV off.", "The polarisation is averaged over about 0.1 eV, and is negative since it favours the minority spin.", "The magnetic order is undecided, since the lowest states are too close to rank with confidence. One of them has opposed spins and no net moment, and the values are for another.", "This is the lowest state found from ten collinear starts. The list's distances and energies, per Co, are from rougher runs with fewer k-points, on the structure relaxed from parallel spins. With the two compared states relaxed and with the full k-points, the best other state lies 0.9 meV per Co higher. The list leaves out further states, from +200 up."]}}